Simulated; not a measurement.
{"formula": "MgPd5Te", "space_group": "P4/mmm", "property": "surface energy and work function", "of": {"face": "(1 0 1)", "termination": "half a plane of Pd, with Pd at 0.84 Å and Pd at 0.92 Å beneath it as cut"}, "method": {"name": "r²SCAN on a slab", "program": "dft", "known_error": "In our r²SCAN tests, work functions were 0.2 eV too low on average and up to 0.7 (37 faces of 16 crystals), and five elements' mean surface energies within 21% of measurement; compounds' are untested."}, "notes": ["The surface stress is rough: in our test on one face of a metal, it went from 0.8 to 1.9 N/m with the mesh and the thickness.", "The cut leaves half of one plane on each side, and a face that ends in a whole plane can have very different values.", "The cut breaks 23.8 Pd–Pd (2.78 to 2.85 Å), 11.9 Mg–Pd (2.78 to 2.85 Å) and 5.9 Pd–Te (2.66 Å) bonds per nm², for the two new faces together.", "The slab is bare and stoichiometric. A learned potential (PET-OMat) chose its cut and starting positions, from which r²SCAN relaxed it. A reconstruction may have been missed, and no other thickness was tried.", "The values leave out spin–orbit coupling."], "structure": {"cell": {"a": 4.028, "c": 7.32}, "sites": [["Mg", "1a", 0, 0, 0], ["Pd", "1c", 0.5, 0.5, 0], ["Pd", "4i", 0, 0.5, 0.2618], ["Te", "1d", 0.5, 0.5, 0.5]], "relaxed_in": "r²SCAN", "starting_structure": "a calculated one, made by putting other elements into a structure from the Materials Project or the Crystallography Open Database and relaxing it with the learned potential PET-OMat", "slab": {"atoms": 56, "thickness_A": 14.1, "surface_cell": {"a": 4.03, "b": 16.71, "gamma": 90.0}}}, "values": {"surface_energy_J_per_m2": 1.28, "work_function_eV": 4.48, "tensile_surface_stress_averaged_over_directions_N_per_m": 0.6, "outer_atoms_move_out_from_slab_middle_A": {"Pd": -0.25}}, "ground_state": {"method": "r²SCAN", "program": "dft", "energy_above_hull_meV_per_atom": 0, "magnetic_order": "none"}, "notes_on_the_results": {"notes": ["Another cut of this face gives 1.29 J/m², as the mean of its two sides."]}, "run_times": {"this_property": ["The learned potential PET-OMat, first guess at the structure, which DFT may not use (7 atoms): 8 s on 4 vCPUs (Intel Xeon).", "The learned potential PET-OMat, screening and relaxations of candidate slabs, 3 runs (at most 112 atoms): from 35 s (1 face) to 3.0 min (13 faces) on 16 vCPUs (AMD EPYC), summing to 4.4 min.", "r²SCAN relaxation in a fixed cell (28 atoms, 49 k-points, cell with vacuum, 6 steps): 2.5 min on 4 vCPUs (Intel Xeon Platinum 8488C).", "r²SCAN relaxation in a fixed cell, 4 runs (cell with vacuum): from 34 s (28 atoms, 45 k-points, 4 steps) to 83 s (56 atoms, 27 k-points, 4 steps) on 16 vCPUs, summing to 3.8 min.", "r²SCAN single point, 4 runs: from 39 s (14 atoms, 900 k-points) to 2.3 min (28 atoms, 100 k-points, cell with vacuum) on 4 vCPUs, summing to 4.8 min.", "r²SCAN single point, 6 runs: from 42 s (14 atoms, 1,064 k-points) to 1.9 min (56 atoms, 56 k-points, cell with vacuum) on 16 vCPUs (AMD EPYC), summing to 6.5 min.", "Together these used 4.4 vCPU-hours.", "These runs were for 5 cuts of its faces together."]}}